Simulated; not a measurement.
{"material": "HfRu on β-Ga₂O₃(001)", "family": "contacts to zinc oxide and gallium oxide", "design": {"semiconductor": "beta-Ga2O3", "face": "(001)", "contact": "HfRu"}, "name": "HfRu on β-Ga₂O₃(001)", "semiconductor": "beta-Ga2O3", "semiconductor_face": "(001)", "contact": "HfRu", "contact_structure": "relaxed from COD 1538250", "contact_space_group": "Pm-3m", "spin": "none, so any magnetic order is left out", "terminating_element": null, "segregated_element": null, "method": "Periodic cells of alternating semiconductor and contact, each with two interfaces and its own orientation of the contact, which takes the strain. The learned potential PET-MAD chose each cell's endings and arrangement. The DFT code then relaxed all but the semiconductor's middle in r²SCAN (PAW, 480 eV). A barrier joins r²SCAN's Fermi level to the bulk's HSE06 band edges through the electrostatic potential in that middle. It and the interface energy are means of the cell's two interfaces. The interface energy is against the bulk semiconductor and the strained contact, whose strain energy is the learned potential's, at the chemical potentials given, which are in the middle of any range that is left free, and against the pure element for any added atoms. That with no reservoir has each cell at the potentials that favour it least, of those that the two crystals allow. A relaxation has settled once its forces are under 0.12 eV/Å and the next step promises under 0.03 eV, or once they are under 0.35 eV/Å and two steps have gained under 0.03 eV.", "check_against_measurements": {"summary": "This method failed its comparison with measurements on such contacts. Against published electron barriers of 28 contacts on ZnO and β-Ga₂O₃, it was 0.57 eV off (root mean square), and 0.28 eV too low on average. The difference between two contacts was 0.75 eV off, which is worse than the 0.25 eV of predicting none, as it makes barriers vary with the metal far more than measured ones do. Compounds and interface energies are unchecked. That comparison came before the search was made to favour stoichiometric faces, and a rerun of most of its cases was still worse than predicting none. The calculated gaps of ZnO and β-Ga₂O₃ are only 2.50 and 4.19 eV, against a measured 3.35 (as quoted in Allen's thesis, University of Canterbury, 2008) and 4.88 (as quoted by Mock et al., Physical Review B 96, 245205, 2017), so hole barriers are probably too low. So these values are this method's, and aren't known to be a real contact's.", "properties": {}}, "notes": ["every interface is clean and at 0 K; the search lets the outer 3 to 4 Å of each crystal mix, which for a reactive metal can take up most or all of the contact, as that may be only 11 Å thick", "the search is short and can miss the lowest arrangement, and the barriers have no image lowering or band bending", "the k-mesh is shifted to leave out the zone's centre, so states at a band's very edge aren't sampled; a negative barrier means that the Fermi level lies in the band, and its size is rough", "in choosing the cells, any more or less O than a stoichiometric face has was priced at whichever end of the semiconductor's range of chemical potentials favours it least"], "caution": "Some of these results are doubtful; see the notes after them.", "electron_barrier_eV": -0.05, "hole_barrier_eV": 4.24, "hse06_band_gap_eV": 4.19, "interface_energy_J_per_m2": -0.86, "interface_energy_with_no_reservoir_J_per_m2": 0.92, "values_are": "means over the cells", "cells_without_a_result": 0, "barrier_standard_error_eV": 0.19, "barrier_standard_error_is": "from the 0.27 eV by which such a contact's cells usually scatter", "chemical_potentials_against_the_elements_eV": {"Ga": -2.61, "O": -1.74, "Hf": -0.86, "Ru": -0.86}, "cells": [{"contact_face": "(110)", "contact_strains_percent": [-0.2, -5.2], "area_angstrom2": 55.9, "formula": "Ga49Hf24O77Ru19", "electron_barrier_eV": -0.01, "hole_barrier_eV": 4.19, "interface_energy_J_per_m2": -0.38, "rough_electron_barriers_at_the_semiconductors_upper_and_lower_faces_from_the_field_in_its_middle_eV": [0.12, -0.13], "k_mesh": [4, 4, 1], "largest_force_eV_per_angstrom": 0.051, "relaxation_settled": true, "thickest_mixed_layer_angstrom": 1.1, "contact_atoms": 43, "contact_atoms_over_3.6_angstrom_from_the_semiconductors": 18, "structure_from_the_learned_potential": {"lattice_angstrom": [[4.557, 6.128, 0.0], [-4.557, 6.128, 0.0], [3.896, -0.588, 36.712]], "species": ["Ru", "Hf", "Hf", "Hf", "Ru", "Ru", "Hf", "Ru", "O", "Ru", "Ru", "Ga", "Hf", "Hf", "Hf", "Hf", "O", "O", "O", "O", "O", "Ga", "O", "O", "O", "Ga", "Ga", "Ga", "Ga", "Ga", "O", "O", "O", "O", "O", "O", "Ga", "Ga", "Ga", "O", "O", "O", "Ga", "Ga", "Ga", "O", "O", "O", "O", "O", "O", "Ga", "Ga", "Ga", "O", "O", "O", "Ga", "Ga", "Ga", "O", "O", "O", "O", "O", "O", "Ga", "Ga", "Ga", "O", "O", "O", "Ga", "Ga", "Ga", "O", "O", "O", "O", "O", "O", "Ga", "Ga", "Ga", "O", "O", "O", "Ga", "Ga", "Ga", "O", "O", "O", "O", "O", "O", "Ga", "Ga", "Ga", "O", "O", "O", "Ga", "Ga", "Ga", "O", "O", "O", "O", "O", "O", "Ga", "Ga", "Ga", "O", "O", "O", "Ga", "Ga", "Ga", "O", "O", "O", "O", "O", "O", "Ga", "Ga", "O", "Ga", "O", "O", "Ga", "Ga", "Ga", "O", "O", "O", "Hf", "Hf", "Hf", "Hf", "Ru", "O", "O", "Hf", "Ru", "Ru", "Ru", "Hf", "Hf", "Ru", "Hf", "Hf", "Hf", "Hf", "Hf", "Ru", "Ru", "Ru", "Ru", "Hf", "Hf", "Hf", "Hf", "Ru", "Ru", "Ru", "Ru"], "cartesian_positions_angstrom": [[3.971, 6.588, -15.278], [-2.973, 8.098, -15.179], [-2.966, 5.061, -15.15], [1.57, 5.089, -15.092], [-0.709, 3.506, -15.079], [-0.705, 9.664, -15.071], [1.555, 8.098, -14.997], [-0.704, 6.592, -15.01], [2.562, 6.651, -13.708], [1.536, 9.806, -13.024], [1.539, 3.358, -12.99], [-3.069, 6.614, -12.692], [-0.437, 5.072, -12.632], [3.494, 5.072, -12.626], [-0.899, 2.017, -12.595], [-0.667, 8.158, -12.591], [0.052, 9.854, -11.538], [-1.529, 3.721, -11.541], [0.008, 6.456, -11.136], [3.134, 6.38, -10.982], [-3.006, 6.16, -10.678], [1.535, 3.35, -10.557], [-1.516, 8.401, -9.973], [0.041, 2.271, -9.97], [1.547, 8.346, -9.796], [0.024, 9.338, -9.751], [-1.489, 3.213, -9.74], [1.536, 6.457, -9.732], [0.056, 0.412, -9.548], [-1.595, 6.572, -9.486], [1.507, 4.668, -9.077], [-1.508, 4.72, -8.765], [0.008, 10.84, -8.762], [-0.012, 6.736, -8.228], [3.053, 6.721, -8.204], [-3.039, 6.746, -8.086], [0.004, 4.873, -7.441], [3.042, 4.876, -7.437], [-3.038, 4.903, -7.305], [-1.494, 9.071, -7.23], [-0.033, 2.942, -7.229], [1.519, 9.068, -7.172], [0.002, 8.043, -6.822], [3.033, 8.033, -6.82], [-3.043, 8.136, -6.824], [-1.491, 5.241, -6.253], [-0.024, 11.367, -6.25], [1.519, 5.176, -6.322], [3.034, 7.603, -5.062], [0.002, 7.604, -5.065], [-3.039, 7.653, -5.071], [-1.519, 4.751, -4.484], [0.0, 10.878, -4.484], [1.519, 4.751, -4.484], [-1.519, 9.885, -4.196], [0.0, 3.757, -4.196], [1.519, 9.885, -4.196], [-1.519, 7.976, -3.866], [0.0, 1.848, -3.866], [1.519, 7.976, -3.866], [-1.519, 6.085, -3.178], [0.0, 12.213, -3.178], [1.519, 6.085, -3.178], [3.038, 8.141, -2.462], [0.0, 8.141, -2.462], [-3.038, 8.141, -2.462], [3.038, 6.251, -1.775], [0.0, 6.251, -1.775], [-3.038, 6.251, -1.775], [3.038, 4.341, -1.445], [0.0, 4.341, -1.445], [-3.038, 4.341, -1.445], [-1.519, 3.348, -1.156], [0.0, 9.476, -1.156], [1.519, 3.348, -1.156], [-1.519, 6.604, -0.616], [0.0, 0.476, -0.616], [1.519, 6.604, -0.616], [-1.519, 2.88, 0.616], [0.0, 9.008, 0.616], [1.519, 2.88, 0.616], [-1.519, 6.136, 1.156], [0.0, 0.008, 1.156], [1.519, 6.136, 1.156], [3.038, 5.143, 1.445], [0.0, 5.143, 1.445], [-3.038, 5.143, 1.445], [-1.519, 9.361, 1.775], [0.0, 3.233, 1.775], [1.519, 9.361, 1.775], [-1.519, 7.471, 2.462], [0.0, 1.343, 2.462], [1.519, 7.471, 2.462], [-1.519, 3.399, 3.178], [0.0, 9.527, 3.178], [1.519, 3.399, 3.178], [3.038, 7.636, 3.866], [0.0, 7.636, 3.866], [-3.038, 7.636, 3.866], [3.038, 5.727, 4.196], [0.0, 5.727, 4.196], [-3.038, 5.727, 4.196], [-1.519, 4.734, 4.484], [0.0, 10.861, 4.484], [1.519, 4.734, 4.484], [-1.52, 7.985, 5.066], [0.009, 1.9, 5.043], [1.511, 8.023, 5.034], [-1.515, 4.33, 6.299], [0.007, 10.384, 6.278], [1.51, 4.27, 6.28], [1.529, 7.519, 6.77], [-1.53, 7.492, 6.808], [-0.001, 1.421, 6.794], [3.048, 6.53, 6.989], [-3.058, 6.563, 7.214], [0.008, 6.584, 7.24], [3.037, 4.665, 7.381], [-3.04, 4.652, 7.429], [-0.004, 4.662, 7.437], [1.528, 8.865, 8.099], [0.016, 2.757, 8.14], [-1.533, 8.833, 8.186], [1.499, 4.798, 8.815], [-0.052, 10.869, 8.836], [-1.545, 4.738, 8.913], [0.044, 8.934, 9.302], [1.487, 2.893, 9.412], [3.016, 7.137, 9.502], [-1.509, 2.878, 9.539], [-3.044, 7.148, 9.986], [-0.054, 7.153, 10.102], [1.647, 6.082, 10.187], [4.419, 6.065, 10.191], [-1.544, 5.88, 10.472], [1.2, 9.233, 10.828], [-0.271, 2.971, 10.999], [2.146, 3.314, 11.145], [-3.328, 7.677, 12.149], [0.724, 4.374, 12.237], [0.682, 7.671, 12.28], [1.067, 10.684, 12.383], [3.154, 5.907, 12.416], [-1.307, 7.578, 12.48], [2.256, 9.123, 13.243], [3.204, 7.578, 14.397], [0.896, 2.947, 14.583], [0.898, 6.01, 14.608], [-3.666, 5.996, 14.61], [-1.388, 7.504, 14.549], [3.141, 4.456, 14.56], [0.787, 9.073, 14.759], [-1.364, 4.444, 14.686], [0.925, 4.46, 16.934], [0.926, 7.52, 16.932], [0.872, 10.602, 16.968], [0.878, 1.404, 16.903], [-1.385, 9.058, 16.952], [3.181, 6.002, 16.919], [-1.37, 2.937, 16.935], [-1.386, 5.998, 16.934], [-1.367, 4.461, 19.255], [-1.394, 7.54, 19.256], [3.188, 4.473, 19.288], [3.212, 7.528, 19.294], [0.908, 2.927, 19.278], [0.92, 6.002, 19.227], [0.911, 9.069, 19.298], [-3.664, 6.005, 19.28]]}, "structure_relaxed_in_r2scan": {"lattice_angstrom": [[4.557, 6.128, 0.0], [-4.557, 6.128, 0.0], [3.94, -0.593, 36.725]], "species": ["Ru", "Hf", "Hf", "Hf", "Ru", "Ru", "Hf", "Ru", "O", "Ru", "Ru", "Ga", "Hf", "Hf", "Hf", "Hf", "O", "O", "O", "O", "O", "Ga", "O", "O", "O", "Ga", "Ga", "Ga", "Ga", "Ga", "O", "O", "O", "O", "O", "O", "Ga", "Ga", "Ga", "O", "O", "O", "Ga", "Ga", "Ga", "O", "O", "O", "O", "O", "O", "Ga", "Ga", "Ga", "O", "O", "O", "Ga", "Ga", "Ga", "O", "O", "O", "O", "O", "O", "Ga", "Ga", "Ga", "O", "O", "O", "Ga", "Ga", "Ga", "O", "O", "O", "O", "O", "O", "Ga", "Ga", "Ga", "O", "O", "O", "Ga", "Ga", "Ga", "O", "O", "O", "O", "O", "O", "Ga", "Ga", "Ga", "O", "O", "O", "Ga", "Ga", "Ga", "O", "O", "O", "O", "O", "O", "Ga", "Ga", "Ga", "O", "O", "O", "Ga", "Ga", "Ga", "O", "O", "O", "O", "O", "O", "Ga", "Ga", "O", "Ga", "O", "O", "Ga", "Ga", "Ga", "O", "O", "O", "Hf", "Hf", "Hf", "Hf", "Ru", "O", "O", "Hf", "Ru", "Ru", "Ru", "Hf", "Hf", "Ru", "Hf", "Hf", "Hf", "Hf", "Hf", "Ru", "Ru", "Ru", "Ru", "Hf", "Hf", "Hf", "Hf", "Ru", "Ru", "Ru", "Ru"], "cartesian_positions_angstrom": [[3.979, 6.603, -15.308], [-3.003, 8.121, -15.201], [-2.99, 5.062, -15.162], [1.558, 5.107, -15.094], [-0.72, 3.525, -15.092], [-0.722, 9.664, -15.094], [1.525, 8.097, -14.989], [-0.733, 6.606, -15.05], [2.564, 6.652, -13.738], [1.522, 9.806, -13.024], [1.534, 3.39, -12.987], [-3.087, 6.608, -12.685], [-0.418, 5.088, -12.634], [3.506, 5.09, -12.641], [-0.905, 2.019, -12.648], [-0.685, 8.18, -12.658], [0.039, 9.85, -11.545], [-1.533, 3.721, -11.562], [-0.058, 6.411, -11.012], [3.126, 6.378, -10.936], [-3.012, 6.179, -10.645], [1.523, 3.351, -10.551], [-1.544, 8.431, -9.894], [0.04, 2.295, -9.894], [1.533, 8.347, -9.74], [0.013, 9.35, -9.781], [-1.507, 3.226, -9.783], [1.532, 6.452, -9.762], [0.059, 0.426, -9.54], [-1.566, 6.57, -9.519], [1.515, 4.699, -8.987], [-1.512, 4.703, -8.744], [0.013, 10.828, -8.74], [-0.032, 6.738, -8.17], [3.079, 6.733, -8.155], [-3.032, 6.742, -8.057], [0.018, 4.883, -7.449], [3.032, 4.887, -7.445], [-3.034, 4.909, -7.321], [-1.497, 9.09, -7.135], [-0.018, 2.96, -7.133], [1.522, 9.075, -7.092], [0.002, 8.049, -6.817], [3.042, 8.046, -6.815], [-3.036, 8.124, -6.822], [-1.492, 5.24, -6.234], [-0.019, 11.367, -6.231], [1.521, 5.204, -6.284], [3.037, 7.62, -5.032], [0.002, 7.62, -5.035], [-3.038, 7.655, -5.039], [-1.519, 4.751, -4.484], [0.0, 10.878, -4.484], [1.519, 4.751, -4.484], [-1.519, 9.885, -4.196], [0.0, 3.757, -4.196], [1.519, 9.885, -4.196], [-1.519, 7.976, -3.866], [0.0, 1.848, -3.866], [1.519, 7.976, -3.866], [-1.519, 6.085, -3.178], [0.0, 12.213, -3.178], [1.519, 6.085, -3.178], [3.038, 8.141, -2.462], [0.0, 8.141, -2.462], [-3.038, 8.141, -2.462], [3.038, 6.251, -1.775], [0.0, 6.251, -1.775], [-3.038, 6.251, -1.775], [3.038, 4.341, -1.445], [0.0, 4.341, -1.445], [-3.038, 4.341, -1.445], [-1.519, 3.348, -1.156], [0.0, 9.476, -1.156], [1.519, 3.348, -1.156], [-1.519, 6.604, -0.616], [0.0, 0.476, -0.616], [1.519, 6.604, -0.616], [-1.519, 2.88, 0.616], [0.0, 9.008, 0.616], [1.519, 2.88, 0.616], [-1.519, 6.136, 1.156], [0.0, 0.008, 1.156], [1.519, 6.136, 1.156], [3.038, 5.143, 1.445], [0.0, 5.143, 1.445], [-3.038, 5.143, 1.445], [-1.519, 9.361, 1.775], [0.0, 3.233, 1.775], [1.519, 9.361, 1.775], [-1.519, 7.471, 2.462], [0.0, 1.343, 2.462], [1.519, 7.471, 2.462], [-1.519, 3.399, 3.178], [0.0, 9.527, 3.178], [1.519, 3.399, 3.178], [3.038, 7.636, 3.866], [0.0, 7.636, 3.866], [-3.038, 7.636, 3.866], [3.038, 5.727, 4.196], [0.0, 5.727, 4.196], [-3.038, 5.727, 4.196], [-1.519, 4.734, 4.484], [0.0, 10.861, 4.484], [1.519, 4.734, 4.484], [-1.522, 7.97, 5.043], [0.003, 1.874, 5.016], [1.51, 7.999, 5.014], [-1.532, 4.304, 6.268], [-0.006, 10.384, 6.254], [1.501, 4.257, 6.249], [1.515, 7.51, 6.779], [-1.541, 7.494, 6.816], [-0.019, 1.406, 6.793], [3.031, 6.508, 6.943], [-3.068, 6.538, 7.132], [-0.009, 6.552, 7.164], [3.02, 4.638, 7.389], [-3.046, 4.636, 7.444], [-0.025, 4.632, 7.444], [1.475, 8.861, 8.063], [0.012, 2.75, 8.08], [-1.54, 8.832, 8.156], [1.496, 4.794, 8.772], [-0.063, 10.872, 8.808], [-1.552, 4.728, 8.879], [0.02, 8.941, 9.327], [1.44, 2.872, 9.426], [3.004, 7.174, 9.463], [-1.55, 2.908, 9.585], [-3.065, 7.138, 9.941], [-0.02, 7.181, 10.097], [1.646, 6.083, 10.152], [4.422, 6.097, 10.158], [-1.456, 5.822, 10.593], [1.278, 9.266, 10.784], [-0.133, 3.005, 10.862], [2.306, 3.283, 11.071], [-3.241, 7.605, 12.116], [0.897, 4.311, 12.218], [0.748, 7.656, 12.293], [1.032, 10.699, 12.38], [3.182, 5.929, 12.374], [-1.242, 7.509, 12.472], [2.268, 9.112, 13.232], [3.248, 7.584, 14.413], [0.938, 2.955, 14.614], [0.932, 6.007, 14.608], [-3.64, 6.012, 14.612], [-1.349, 7.52, 14.545], [3.182, 4.476, 14.605], [0.809, 9.087, 14.762], [-1.317, 4.465, 14.624], [0.94, 4.473, 16.946], [0.948, 7.532, 16.928], [0.915, 10.608, 16.96], [0.913, 1.412, 16.907], [-1.357, 9.069, 16.966], [3.212, 6.02, 16.924], [-1.351, 2.952, 16.935], [-1.359, 6.011, 16.925], [-1.345, 4.474, 19.262], [-1.372, 7.548, 19.259], [3.214, 4.482, 19.28], [3.231, 7.539, 19.276], [0.934, 2.94, 19.284], [0.949, 6.007, 19.219], [0.936, 9.073, 19.293], [-3.643, 6.01, 19.284]]}}, {"contact_face": "(100)", "contact_strains_percent": [-5.2, -5.9], "area_angstrom2": 74.5, "formula": "Ga65Hf39O105Ru32", "electron_barrier_eV": -0.1, "hole_barrier_eV": 4.28, "interface_energy_J_per_m2": -1.34, "rough_electron_barriers_at_the_semiconductors_upper_and_lower_faces_from_the_field_in_its_middle_eV": [0.11, -0.3], "k_mesh": [4, 2, 1], "largest_force_eV_per_angstrom": 0.116, "relaxation_settled": true, "thickest_mixed_layer_angstrom": 0.5, "contact_atoms": 71, "contact_atoms_over_3.6_angstrom_from_the_semiconductors": 44, "structure_from_the_learned_potential": {"lattice_angstrom": [[-6.077, 0.0, 0.0], [0.0, -12.256, 0.0], [2.97, 1.512, 39.341]], "species": ["Ru", "Ru", "Ru", "Ru", "Ru", "Ru", "Ru", "Ru", "Hf", "Hf", "Hf", "Hf", "Hf", "Hf", "Hf", "O", "Hf", "O", "O", "O", "O", "O", "O", "O", "O", "O", "Ga", "Ga", "Ga", "O", "Ga", "O", "O", "Ga", "Ga", "Ga", "Ga", "O", "O", "O", "O", "O", "O", "O", "O", "Ga", "Ga", "Ga", "Ga", "O", "O", "O", "O", "Ga", "Ga", "Ga", "Ga", "O", "O", "O", "O", "O", "O", "O", "O", "Ga", "Ga", "Ga", "Ga", "O", "O", "O", "O", "Ga", "Ga", "Ga", "Ga", "O", "O", "O", "O", "O", "O", "O", "O", "Ga", "Ga", "Ga", "Ga", "O", "O", "O", "O", "Ga", "Ga", "Ga", "Ga", "O", "O", "O", "O", "O", "O", "O", "O", "Ga", "Ga", "Ga", "Ga", "O", "O", "O", "O", "Ga", "Ga", "Ga", "Ga", "O", "O", "O", "O", "O", "O", "O", "O", "Ga", "Ga", "Ga", "Ga", "O", "O", "O", "O", "Ga", "Ga", "Ga", "Ga", "O", "O", "O", "O", "O", "O", "O", "O", "Ga", "Ga", "Ga", "Ga", "O", "O", "O", "O", "Ga", "Ga", "Ga", "Ga", "O", "O", "O", "O", "O", "O", "O", "O", "Ga", "Ga", "Ga", "Ga", "O", "O", "Ga", "Ga", "Ga", "O", "Ga", "O", "O", "O", "O", "O", "O", "O", "O", "O", "Hf", "Hf", "Hf", "Hf", "Hf", "Hf", "Hf", "Ga", "Ru", "Ru", "Ru", "Ru", "Ru", "Ru", "Ru", "Ru", "Hf", "Hf", "Hf", "Hf", "Hf", "Hf", "Hf", "Hf", "Ru", "Ru", "Ru", "Ru", "Ru", "Ru", "Ru", "Ru", "Hf", "Hf", "Hf", "Hf", "Hf", "Hf", "Hf", "Hf", "Ru", "Ru", "Ru", "Ru", "Ru", "Ru", "Ru", "Ru", "Hf", "Hf", "Hf", "Hf", "Hf", "Hf", "Hf", "Hf"], "cartesian_positions_angstrom": [[-2.202, -4.544, -14.857], [-2.011, -1.414, -14.755], [-5.078, -7.536, -14.754], [-5.017, -1.43, -14.701], [-2.047, -7.541, -14.696], [-5.262, -4.554, -14.618], [-1.795, -10.714, -14.578], [-4.85, -10.701, -14.558], [-3.147, -9.188, -13.035], [-0.126, -9.041, -13.05], [-1.054, -2.916, -13.044], [-4.089, -3.034, -12.95], [-0.684, -5.983, -12.923], [-3.731, -6.219, -12.78], [-6.008, -12.27, -12.712], [-2.378, -4.557, -12.72], [-2.974, -0.103, -12.691], [-4.584, -8.387, -11.738], [-5.745, -2.192, -11.714], [-1.603, -8.588, -11.694], [-2.706, -2.1, -11.681], [-4.524, -12.096, -10.973], [-1.475, -12.064, -10.964], [-0.043, -6.014, -10.91], [-3.113, -6.161, -10.758], [-4.433, -3.858, -10.046], [-2.911, -2.83, -9.987], [-4.554, -8.943, -9.994], [-5.961, -2.857, -9.992], [-1.416, -3.861, -9.964], [-1.521, -9.017, -9.937], [-6.05, -9.982, -9.889], [-3.064, -9.987, -9.861], [-1.551, -5.774, -9.62], [-4.585, -5.757, -9.576], [-6.066, -11.857, -9.573], [-3.038, -11.856, -9.567], [-6.067, -1.431, -8.864], [-3.03, -1.419, -8.846], [-1.508, -7.579, -8.817], [-4.586, -7.575, -8.8], [-6.064, -5.508, -8.207], [-1.511, -11.649, -8.194], [-4.555, -11.66, -8.187], [-3.028, -5.517, -8.174], [0.001, -7.387, -7.385], [-3.037, -7.374, -7.377], [-1.517, -1.257, -7.385], [-4.556, -1.259, -7.385], [-4.562, -3.195, -7.259], [-1.524, -3.188, -7.231], [-0.003, -9.328, -7.184], [-3.035, -9.318, -7.183], [-0.005, -4.192, -6.836], [-3.041, -4.19, -6.828], [-4.556, -10.316, -6.818], [-1.52, -10.32, -6.809], [-4.559, -7.023, -6.268], [-3.037, -0.912, -6.279], [-1.513, -7.022, -6.271], [0.001, -0.913, -6.282], [-4.558, -10.78, -5.067], [-3.041, -4.625, -5.072], [-1.52, -10.787, -5.062], [-0.001, -4.626, -5.078], [-4.557, -7.505, -4.484], [-3.038, -1.377, -4.484], [-1.519, -7.505, -4.484], [0.0, -1.377, -4.484], [-4.557, -2.371, -4.196], [-3.038, -8.498, -4.196], [-1.519, -2.371, -4.196], [0.0, -8.498, -4.196], [-4.557, -4.28, -3.866], [-3.038, -10.408, -3.866], [-1.519, -4.28, -3.866], [0.0, -10.408, -3.866], [-4.557, -6.171, -3.178], [-3.038, -0.043, -3.178], [-1.519, -6.171, -3.178], [0.0, -0.043, -3.178], [-4.557, -10.242, -2.462], [-3.038, -4.115, -2.462], [-1.519, -10.242, -2.462], [0.0, -4.115, -2.462], [-4.557, -12.133, -1.775], [-3.038, -6.005, -1.775], [-1.519, -12.133, -1.775], [0.0, -6.005, -1.775], [-4.557, -1.787, -1.445], [-3.038, -7.915, -1.445], [-1.519, -1.787, -1.445], [0.0, -7.915, -1.445], [-4.557, -8.908, -1.156], [-3.038, -2.78, -1.156], [-1.519, -8.908, -1.156], [0.0, -2.78, -1.156], [-4.557, -5.652, -0.616], [-3.038, -11.78, -0.616], [-1.519, -5.652, -0.616], [0.0, -11.78, -0.616], [-4.557, -9.376, 0.616], [-3.038, -3.248, 0.616], [-1.519, -9.376, 0.616], [0.0, -3.248, 0.616], [-4.557, -6.119, 1.156], [-3.038, -12.247, 1.156], [-1.519, -6.119, 1.156], [0.0, -12.247, 1.156], [-4.557, -0.985, 1.445], [-3.038, -7.113, 1.445], [-1.519, -0.985, 1.445], [0.0, -7.113, 1.445], [-4.557, -2.894, 1.775], [-3.038, -9.022, 1.775], [-1.519, -2.894, 1.775], [0.0, -9.022, 1.775], [-4.557, -4.785, 2.462], [-3.038, -10.913, 2.462], [-1.519, -4.785, 2.462], [0.0, -10.913, 2.462], [-4.557, -8.857, 3.178], [-3.038, -2.729, 3.178], [-1.519, -8.857, 3.178], [0.0, -2.729, 3.178], [-4.557, -10.747, 3.866], [-3.038, -4.619, 3.866], [-1.519, -10.747, 3.866], [0.0, -4.619, 3.866], [-4.557, -0.401, 4.196], [-3.038, -6.529, 4.196], [-1.519, -0.401, 4.196], [0.0, -6.529, 4.196], [-4.557, -7.522, 4.484], [-3.038, -1.394, 4.484], [-1.519, -7.522, 4.484], [0.0, -1.394, 4.484], [-4.561, -4.292, 5.082], [-3.039, -10.372, 5.066], [-1.516, -4.282, 5.081], [0.003, -10.373, 5.067], [-4.568, -7.984, 6.276], [-3.031, -1.909, 6.251], [-1.521, -7.971, 6.288], [-0.0, -1.906, 6.25], [-1.519, -4.714, 6.84], [-4.56, -4.723, 6.843], [-3.033, -10.806, 6.828], [-6.066, -10.807, 6.829], [-1.513, -11.832, 7.151], [-4.55, -11.84, 7.18], [-3.035, -5.717, 7.248], [-0.007, -5.707, 7.314], [-4.553, -1.54, 7.344], [-1.513, -1.521, 7.35], [-3.052, -7.663, 7.4], [-0.003, -7.669, 7.41], [-4.568, -3.383, 8.178], [-3.038, -9.482, 8.204], [-1.506, -3.396, 8.217], [-0.007, -9.493, 8.218], [-0.005, -1.312, 8.747], [-3.002, -1.337, 8.75], [-4.572, -7.453, 8.84], [-1.526, -7.474, 8.894], [-6.034, -3.079, 9.606], [-2.998, -3.104, 9.627], [-1.59, -9.29, 9.669], [-4.619, -9.223, 9.735], [-1.528, -11.186, 9.81], [-4.543, -11.144, 9.85], [-6.061, -12.129, 9.835], [-3.046, -12.168, 9.85], [-1.551, -5.973, 9.91], [-3.087, -4.992, 9.976], [-4.601, -6.007, 9.988], [-0.023, -4.951, 10.182], [-4.505, -2.625, 10.74], [-1.443, -2.803, 10.898], [-3.1, -9.208, 11.021], [-0.131, -9.256, 11.021], [-4.731, -7.072, 11.449], [-5.996, -0.351, 11.613], [-1.57, -6.608, 11.645], [-2.965, -0.353, 11.637], [-4.343, -1.642, 12.599], [-1.31, -1.518, 12.664], [-0.183, -7.747, 12.71], [-3.243, -7.439, 12.792], [-3.266, -10.675, 12.778], [-0.824, -4.642, 12.866], [-0.228, -10.819, 12.873], [-3.755, -4.551, 13.313], [-1.907, -9.134, 14.447], [-4.923, -9.157, 14.45], [-5.372, -3.026, 14.49], [-2.264, -2.999, 14.525], [-5.196, -6.088, 14.591], [-5.052, -12.187, 14.615], [-2.018, -12.152, 14.614], [-2.101, -6.028, 14.7], [-0.507, -7.631, 16.214], [-0.629, -4.529, 16.259], [-0.644, -1.476, 16.209], [-0.47, -10.66, 16.24], [-3.554, -7.614, 16.233], [-3.687, -4.522, 16.277], [-3.686, -1.474, 16.2], [-3.509, -10.646, 16.222], [-2.031, -9.133, 17.932], [-2.094, -6.075, 17.937], [-2.148, -3.003, 17.927], [-2.088, -12.198, 17.922], [-5.066, -9.134, 17.937], [-5.132, -6.076, 17.932], [-5.184, -3.0, 17.946], [-5.12, -12.199, 17.927], [-0.536, -7.608, 19.603], [-0.605, -4.542, 19.598], [-0.606, -1.47, 19.59], [-0.525, -10.665, 19.607], [-3.576, -7.606, 19.605], [-3.644, -4.539, 19.6], [-3.645, -1.466, 19.587], [-3.564, -10.662, 19.602], [-2.026, -9.132, 21.286], [-2.09, -6.081, 21.263], [-2.152, -3.004, 21.265], [-2.089, -12.186, 21.267], [-5.064, -9.135, 21.293], [-5.128, -6.077, 21.288], [-5.191, -3.003, 21.291], [-5.129, -12.191, 21.281], [-0.496, -7.629, 22.989], [-0.652, -4.554, 22.93], [-0.674, -1.47, 22.95], [-0.481, -10.646, 22.988], [-3.533, -7.61, 22.979], [-3.668, -4.528, 22.938], [-3.684, -1.453, 22.949], [-3.506, -10.638, 22.994]]}, "structure_relaxed_in_r2scan": {"lattice_angstrom": [[-6.077, 0.0, 0.0], [0.0, -12.256, 0.0], [2.526, 1.833, 39.395]], "species": ["Ru", "Ru", "Ru", "Ru", "Ru", "Ru", "Ru", "Ru", "Hf", "Hf", "Hf", "Hf", "Hf", "Hf", "Hf", "O", "Hf", "O", "O", "O", "O", "O", "O", "O", "O", "O", "Ga", "Ga", "Ga", "O", "Ga", "O", "O", "Ga", "Ga", "Ga", "Ga", "O", "O", "O", "O", "O", "O", "O", "O", "Ga", "Ga", "Ga", "Ga", "O", "O", "O", "O", "Ga", "Ga", "Ga", "Ga", "O", "O", "O", "O", "O", "O", "O", "O", "Ga", "Ga", "Ga", "Ga", "O", "O", "O", "O", "Ga", "Ga", "Ga", "Ga", "O", "O", "O", "O", "O", "O", "O", "O", "Ga", "Ga", "Ga", "Ga", "O", "O", "O", "O", "Ga", "Ga", "Ga", "Ga", "O", "O", "O", "O", "O", "O", "O", "O", "Ga", "Ga", "Ga", "Ga", "O", "O", "O", "O", "Ga", "Ga", "Ga", "Ga", "O", "O", "O", "O", "O", "O", "O", "O", "Ga", "Ga", "Ga", "Ga", "O", "O", "O", "O", "Ga", "Ga", "Ga", "Ga", "O", "O", "O", "O", "O", "O", "O", "O", "Ga", "Ga", "Ga", "Ga", "O", "O", "O", "O", "Ga", "Ga", "Ga", "Ga", "O", "O", "O", "O", "O", "O", "O", "O", "Ga", "Ga", "Ga", "Ga", "O", "O", "Ga", "Ga", "Ga", "O", "Ga", "O", "O", "O", "O", "O", "O", "O", "O", "O", "Hf", "Hf", "Hf", "Hf", "Hf", "Hf", "Hf", "Ga", "Ru", "Ru", "Ru", "Ru", "Ru", "Ru", "Ru", "Ru", "Hf", "Hf", "Hf", "Hf", "Hf", "Hf", "Hf", "Hf", "Ru", "Ru", "Ru", "Ru", "Ru", "Ru", "Ru", "Ru", "Hf", "Hf", "Hf", "Hf", "Hf", "Hf", "Hf", "Hf", "Ru", "Ru", "Ru", "Ru", "Ru", "Ru", "Ru", "Ru", "Hf", "Hf", "Hf", "Hf", "Hf", "Hf", "Hf", "Hf"], "cartesian_positions_angstrom": [[-1.608, -4.934, -14.891], [-1.59, -1.788, -14.676], [-4.638, -7.959, -14.776], [-4.628, -1.771, -14.684], [-1.599, -7.936, -14.763], [-4.646, -4.949, -14.664], [-1.566, -11.031, -14.547], [-4.604, -11.028, -14.545], [-3.14, -9.354, -13.076], [-0.098, -9.348, -13.076], [-0.118, -3.372, -13.194], [-3.116, -3.374, -13.194], [-0.073, -6.46, -12.749], [-3.088, -6.469, -12.748], [-5.96, -12.592, -12.759], [-1.604, -4.866, -12.701], [-2.931, -0.334, -12.753], [-4.655, -8.18, -11.818], [-6.104, -2.149, -11.611], [-1.622, -8.218, -11.802], [-3.086, -2.145, -11.61], [-4.683, -12.127, -10.893], [-1.648, -12.126, -10.889], [-0.05, -6.044, -10.676], [-3.118, -6.048, -10.675], [-4.611, -3.806, -9.785], [-3.092, -2.806, -9.943], [-4.655, -8.833, -10.083], [-6.132, -2.807, -9.943], [-1.574, -3.805, -9.772], [-1.618, -8.854, -10.069], [-6.168, -9.895, -10.107], [-3.143, -9.896, -10.105], [-1.582, -5.707, -9.564], [-4.619, -5.706, -9.537], [-6.186, -11.81, -9.65], [-3.151, -11.81, -9.647], [-6.139, -1.376, -8.781], [-3.1, -1.376, -8.779], [-1.571, -7.562, -8.77], [-4.61, -7.567, -8.761], [-6.116, -5.499, -8.079], [-1.569, -11.574, -8.205], [-4.608, -11.577, -8.204], [-3.08, -5.499, -8.08], [-0.031, -7.358, -7.384], [-3.068, -7.359, -7.385], [-1.556, -1.188, -7.404], [-4.595, -1.188, -7.403], [-4.587, -3.122, -7.084], [-1.549, -3.121, -7.079], [-0.029, -9.301, -7.16], [-3.065, -9.301, -7.161], [-0.029, -4.143, -6.803], [-3.066, -4.143, -6.803], [-4.584, -10.288, -6.831], [-1.546, -10.29, -6.828], [-4.582, -7.035, -6.239], [-3.066, -0.837, -6.243], [-1.544, -7.035, -6.24], [-0.028, -0.837, -6.244], [-4.563, -10.736, -5.047], [-3.044, -4.618, -5.03], [-1.524, -10.737, -5.046], [-0.005, -4.618, -5.03], [-4.557, -7.505, -4.484], [-3.038, -1.377, -4.484], [-1.519, -7.505, -4.484], [0.0, -1.377, -4.484], [-4.557, -2.371, -4.196], [-3.038, -8.498, -4.196], [-1.519, -2.371, -4.196], [0.0, -8.498, -4.196], [-4.557, -4.28, -3.866], [-3.038, -10.408, -3.866], [-1.519, -4.28, -3.866], [0.0, -10.408, -3.866], [-4.557, -6.171, -3.178], [-3.038, -0.043, -3.178], [-1.519, -6.171, -3.178], [0.0, -0.043, -3.178], [-4.557, -10.242, -2.462], [-3.038, -4.115, -2.462], [-1.519, -10.242, -2.462], [0.0, -4.115, -2.462], [-4.557, -12.133, -1.775], [-3.038, -6.005, -1.775], [-1.519, -12.133, -1.775], [0.0, -6.005, -1.775], [-4.557, -1.787, -1.445], [-3.038, -7.915, -1.445], [-1.519, -1.787, -1.445], [0.0, -7.915, -1.445], [-4.557, -8.908, -1.156], [-3.038, -2.78, -1.156], [-1.519, -8.908, -1.156], [0.0, -2.78, -1.156], [-4.557, -5.652, -0.616], [-3.038, -11.78, -0.616], [-1.519, -5.652, -0.616], [0.0, -11.78, -0.616], [-4.557, -9.376, 0.616], [-3.038, -3.248, 0.616], [-1.519, -9.376, 0.616], [0.0, -3.248, 0.616], [-4.557, -6.119, 1.156], [-3.038, -12.247, 1.156], [-1.519, -6.119, 1.156], [0.0, -12.247, 1.156], [-4.557, -0.985, 1.445], [-3.038, -7.113, 1.445], [-1.519, -0.985, 1.445], [0.0, -7.113, 1.445], [-4.557, -2.894, 1.775], [-3.038, -9.022, 1.775], [-1.519, -2.894, 1.775], [0.0, -9.022, 1.775], [-4.557, -4.785, 2.462], [-3.038, -10.913, 2.462], [-1.519, -4.785, 2.462], [0.0, -10.913, 2.462], [-4.557, -8.857, 3.178], [-3.038, -2.729, 3.178], [-1.519, -8.857, 3.178], [0.0, -2.729, 3.178], [-4.557, -10.747, 3.866], [-3.038, -4.619, 3.866], [-1.519, -10.747, 3.866], [0.0, -4.619, 3.866], [-4.557, -0.401, 4.196], [-3.038, -6.529, 4.196], [-1.519, -0.401, 4.196], [0.0, -6.529, 4.196], [-4.557, -7.522, 4.484], [-3.038, -1.394, 4.484], [-1.519, -7.522, 4.484], [0.0, -1.394, 4.484], [-4.564, -4.298, 5.048], [-3.034, -10.381, 5.026], [-1.519, -4.288, 5.045], [0.009, -10.376, 5.026], [-4.581, -7.973, 6.248], [-3.021, -1.924, 6.228], [-1.528, -7.955, 6.256], [0.013, -1.921, 6.227], [-1.54, -4.699, 6.839], [-4.581, -4.712, 6.846], [-3.0, -10.814, 6.822], [-6.038, -10.802, 6.823], [-1.478, -11.86, 7.003], [-4.523, -11.858, 7.055], [-3.054, -5.718, 7.14], [-0.029, -5.706, 7.225], [-4.538, -1.546, 7.363], [-1.498, -1.527, 7.365], [-3.068, -7.661, 7.399], [-0.014, -7.669, 7.415], [-4.579, -3.374, 8.152], [-3.03, -9.458, 8.103], [-1.504, -3.379, 8.183], [-0.021, -9.472, 8.146], [0.012, -1.303, 8.737], [-2.998, -1.325, 8.734], [-4.584, -7.441, 8.825], [-1.542, -7.473, 8.856], [-5.953, -3.061, 9.656], [-2.908, -3.095, 9.656], [-1.691, -9.306, 9.652], [-4.724, -9.198, 9.802], [-1.652, -11.186, 9.572], [-4.644, -11.118, 9.671], [-6.174, -12.073, 9.793], [-3.158, -12.144, 9.853], [-1.51, -5.997, 9.919], [-3.04, -5.009, 9.852], [-4.554, -6.016, 10.052], [0.012, -4.967, 10.118], [-4.409, -2.605, 10.74], [-1.357, -2.783, 10.906], [-3.165, -9.262, 10.968], [-0.234, -9.321, 10.984], [-4.788, -7.2, 11.403], [-6.256, -0.155, 11.556], [-1.583, -6.68, 11.616], [-3.142, -0.231, 11.626], [-3.889, -1.85, 12.698], [-0.85, -1.606, 12.814], [-0.213, -7.756, 12.785], [-3.271, -7.445, 12.785], [-3.421, -10.757, 12.839], [-0.906, -4.739, 12.904], [-0.391, -10.786, 12.864], [-3.748, -4.67, 13.235], [-1.985, -9.194, 14.492], [-4.998, -9.226, 14.509], [-5.314, -3.09, 14.517], [-2.217, -3.071, 14.566], [-5.191, -6.156, 14.604], [-5.086, -12.279, 14.539], [-2.048, -12.245, 14.568], [-2.101, -6.122, 14.717], [-0.541, -7.696, 16.243], [-0.627, -4.604, 16.299], [-0.619, -1.532, 16.233], [-0.528, -10.745, 16.235], [-3.588, -7.678, 16.257], [-3.681, -4.597, 16.3], [-3.664, -1.536, 16.216], [-3.569, -10.737, 16.229], [-2.074, -9.209, 17.942], [-2.108, -6.15, 17.968], [-2.134, -3.065, 17.952], [-2.103, -12.26, 17.942], [-5.108, -9.21, 17.947], [-5.146, -6.146, 17.963], [-5.172, -3.064, 17.964], [-5.134, -12.262, 17.942], [-0.574, -7.674, 19.635], [-0.598, -4.609, 19.636], [-0.596, -1.526, 19.618], [-0.566, -10.729, 19.633], [-3.611, -7.671, 19.64], [-3.636, -4.608, 19.627], [-3.634, -1.529, 19.617], [-3.604, -10.729, 19.631], [-2.091, -9.204, 21.336], [-2.106, -6.147, 21.295], [-2.114, -3.065, 21.3], [-2.099, -12.236, 21.32], [-5.129, -9.203, 21.334], [-5.147, -6.144, 21.308], [-5.154, -3.064, 21.301], [-5.137, -12.24, 21.332], [-0.59, -7.674, 23.024], [-0.602, -4.609, 22.984], [-0.603, -1.524, 22.961], [-0.567, -10.702, 23.054], [-3.626, -7.674, 23.027], [-3.623, -4.608, 22.983], [-3.623, -1.525, 22.961], [-3.6, -10.703, 23.054]]}}], "notes_on_the_results": {"notes": ["in cells 1 and 2 one or more of the contact's atoms have at least four O neighbours, as in their oxide, which the mixed layer's thickness can miss; the barrier is that of this reacted interface", "in cell 2 the two interfaces together hold much more O than the semiconductor's formula gives, as the search could add and remove atoms; a real contact with less O to draw on could have another barrier", "at electron barriers under 0.31 eV the Fermi level is inside r²SCAN's own conduction band, whose electrons may hold the barrier up", "a negative interface energy may mean that the two crystals gain by reacting, or may come from where a free chemical potential was put in its range. The barrier is that of the arrangements found, and another search could give a different one", "the search could add or remove atoms at the chemical potentials given, as if from a reservoir, and the interface energy includes what that gained; had the two crystals been their only source, with pure elements left over, the same cells would give 0.92 J/m², or less if those elements reacted in turn", "the valence edge is the highest level on the k-mesh, without spin–orbit coupling, so the gap and the hole barrier may be a little over this method's converged values"]}, "run_times": ["structure search with the learned potential PET-MAD, 2 runs (169 to 241 atoms): 664 to 1,038 s each on 16 vCPUs (AMD EPYC, Intel Xeon).", "r²SCAN relaxation, 2 runs (169 to 241 atoms): 626 to 1,579 s each on 16 vCPUs (AMD EPYC, Intel Xeon).", "r²SCAN single point (169 atoms): 1,369 s on 16 vCPUs (Intel Xeon).", "r²SCAN single point (241 atoms): 560 s on 16 vCPUs (Intel Xeon)."]}